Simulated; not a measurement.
{"reaction": "SiH3(OPh) → SiH2 + phenol", "what": "Reductive elimination of H–OPh from (phenoxy)silane, in the gas", "ligands": {"OPh": "phenoxo"}, "about": "Each species is calculated as one uncharged molecule in vacuum, in its lowest form found, whatever its form in a real solid, liquid or vapour. Molecules are chosen to fill series, and some have never been made.", "series": ["Reductive elimination of H–X from SiH3X, in the gas"], "method": {"program": "The DFT code, in Gaussian basis sets, with all electrons and scalar relativity (X2C).", "structures": "Shapes, conformers and spins were searched with the learned potential OrbMol-v2. The lowest few of each spin were then relaxed in PBE0-D3(BJ), which also gave the harmonic vibrations. That used x2c-TZVPPall on C and H, and the energies' basis on other atoms.", "energies": "Single points on those structures, each with a search for lower electronic states, in x2c-TZVPPall (quadruple zeta from K on) with added diffuse functions, and with no counterpoise correction. Open shells are unrestricted, and so is a singlet where that lowers it. Each species has the spin that is lowest in ωB97M-V, which is the main method. ωB97M(2) is a double hybrid.", "CCSD(T)": "On restricted Hartree–Fock orbitals, in x2c-TZVPPall, plus MP2's change on going to x2c-QZVPPall with added diffuse functions. Hf to Hg instead have cc-pwCVTZ-PP and cc-pwCVQZ-PP, with core potentials. The valence is correlated, with any shells just under it, and the rest is frozen. It isn't extrapolated to a complete basis.", "thermal_terms": "An ideal gas at 1 bar, of rigid rotors with PBE0-D3(BJ)'s unscaled harmonic vibrations. The entropy of modes under about 100 cm⁻¹ is damped by Grimme's formula. Only one conformer counts, so entropies and free energies of floppy molecules are rough. All the methods share these terms, and the spin–orbit shift.", "charges_and_bond_orders": "Intrinsic charges and spin populations come from the DFT code's own form of intrinsic atomic orbitals, and bond orders are Wiberg–Mayer indices in similar orbitals.", "spin_orbit_coupling": "Only degenerate radicals' first-order lowering is counted, from their PBE0 orbitals, or for a free atom from the DFT code's built-in PBE atom."}, "check_against_measurements": "This reaction counts as unchecked, as the check had too few cases like it. On 16 measured enthalpies of reductive elimination (of H2, CH4, SiH4 or a halogen, mostly from groups 13 and 14), ωB97M-V is off by a mean of 11 kJ/mol (3.7%), and passes the marks that were set beforehand.", "check_of_the_search": "Of 139 random reactions that were searched again, with 2.5 times the effort and other random starts, 0 of 263 species and 2 of 32 saddles came out over 4 kJ/mol lower. The largest fall in a barrier was 41 kJ/mol (13%). The reaction enthalpies moved by a mean of 0.1 kJ/mol (0.04%). That leaves out 1 whose repeat hadn't ended.", "products_less_reactants": {"enthalpy_at_298_K_kJ_per_mol": {"ωB97M-V": 303.8, "PBE0-D3(BJ)": 311.6, "r²SCAN-D4": 324.7, "ωB97M(2)": 309.9, "CCSD(T)": 308.8}, "agreement": "The 5 values agree on its sign. They span 21 kJ/mol, or 7% of ωB97M-V's.", "its_parts_kJ_per_mol": {"ωB97M-V electronic energy": 309.0, "spin–orbit shift": 0.0, "PBE0-D3(BJ) zero-point energy": -9.3, "heating to 298 K": 4.1}, "PBE0-D3(BJ)_entropy_at_298_K_J_per_mol_K": 157, "ωB97M-V_Gibbs_energy_at_1_bar_kJ_per_mol": {"298 K": 257, "500 K": 224, "700 K": 191}, "D3(BJ)_dispersion's_part_of_PBE0's_value_kJ_per_mol": 8.1}, "barrier": {"path": "One step, in the reactant's spin, in which a hydrogen moves from the centre to the ligand, which leaves. No other mechanism was searched, and one may be faster.", "search": "It's the lowest found in 24 tries with the learned potential OrbMol-v2, refined in PBE0-D3(BJ). Only the potential's own saddle, which lies close by, was followed downhill to both sides.", "check_against_measurements": "This reaction counts as unchecked, as the check had too few cases like it. A check on 9 measured activation energies (of β-hydride elimination from alkyls of B, Al and Ga, and of the decay of SiH4, Si2H6 and GeH4) missed its marks, as only 5 gave a saddle in PBE0. With ωB97M-V added for such saddles, 9 of the same cases give one, and ωB97M-V is off by a mean of 10 kJ/mol (6.3%), and most on Si2H6, whose saddle lies under its products. Its changes between like molecules are 83% off, and too few are clear for a verdict.", "from_the_separate_reactants_to_the_saddle_without_tunnelling": {"enthalpy_at_298_K_kJ_per_mol": {"ωB97M-V": 324.2, "PBE0-D3(BJ)": 312.7, "r²SCAN-D4": 310.8, "ωB97M(2)": 329.1, "CCSD(T)": 328.9}, "agreement": "The 5 values agree on its sign. They span 18 kJ/mol, or 6% of ωB97M-V's.", "its_parts_kJ_per_mol": {"ωB97M-V electronic energy": 335.0, "spin–orbit shift": 0.0, "PBE0-D3(BJ) zero-point energy": -11.2, "heating to 298 K": 0.4}, "PBE0-D3(BJ)_entropy_at_298_K_J_per_mol_K": 9, "ωB97M-V_Gibbs_energy_at_1_bar_kJ_per_mol": {"298 K": 322, "500 K": 320, "700 K": 318}, "D3(BJ)_dispersion's_part_of_PBE0's_value_kJ_per_mol": -0.4}, "saddle_in_PBE0-D3(BJ)": {"imaginary_wavenumber_cm⁻¹": 1517, "breaking": [{"bond": "Si–H", "length_Å": 1.652, "order": 0.55}, {"bond": "Si–O", "length_Å": 1.902, "order": 0.64}], "forming": [{"bond": "O–H", "length_Å": 1.229, "order": 0.37}], "moving_hydrogen's_intrinsic_charge_e": 0.24, "centre's_intrinsic_charge_e": 0.36, "atoms_Å": "Si 0.000 0.000 0.000; H 0.011 0.229 1.479; H 1.095 0.812 -0.933; H -0.375 -1.445 -0.113; C 2.961 -0.118 1.677; C 4.051 0.221 2.462; C 5.060 1.028 1.956; C 4.979 1.488 0.650; C 3.901 1.145 -0.151; C 2.899 0.341 0.371; O 1.850 -0.025 -0.442; H 2.162 -0.736 2.067; H 4.106 -0.144 3.480; H 5.904 1.297 2.577; H 5.763 2.118 0.246; H 3.833 1.485 -1.177"}}, "rates": {"method": "Transition-state theory for this one path, with no tunnelling or recrossing. It's capped where the step or its reverse would outrun the collisions of hard spheres 5 Å across. It's the forward rate alone, in the high-pressure limit, so a small molecule at a reactor's pressure can be far slower, and a surface far faster. The rates aren't checked against measurements, and an error of 10 kJ/mol changes one 8-fold at 300 °C. The methods share their entropies, whose error can be tenfold too, and isn't in the spread.", "200 °C": {"log10_of_the_rate_per_s": {"ωB97M-V": -22.3, "PBE0-D3(BJ)": -21.1, "r²SCAN-D4": -20.8, "ωB97M(2)": -22.9, "CCSD(T)": -22.8}, "spread_across_methods_in_powers_of_ten": 2.0, "in_ωB97M-V": {"set_by": "the saddle", "ΔH_kJ_per_mol": 324, "log10_of_the_prefactor_of_exp(−ΔH/RT)_per_s": 13.5}}, "300 °C": {"log10_of_the_rate_per_s": {"ωB97M-V": -16.0, "PBE0-D3(BJ)": -15.0, "r²SCAN-D4": -14.8, "ωB97M(2)": -16.5, "CCSD(T)": -16.4}, "spread_across_methods_in_powers_of_ten": 1.7, "in_ωB97M-V": {"set_by": "the saddle", "ΔH_kJ_per_mol": 324, "log10_of_the_prefactor_of_exp(−ΔH/RT)_per_s": 13.5}}, "400 °C": {"log10_of_the_rate_per_s": {"ωB97M-V": -11.6, "PBE0-D3(BJ)": -10.7, "r²SCAN-D4": -10.5, "ωB97M(2)": -11.9, "CCSD(T)": -11.9}, "spread_across_methods_in_powers_of_ten": 1.4, "in_ωB97M-V": {"set_by": "the saddle", "ΔH_kJ_per_mol": 324, "log10_of_the_prefactor_of_exp(−ΔH/RT)_per_s": 13.6}}}, "species": [{"species": "SiH3(OPh)", "name": "(phenoxy)silane", "formula": "C6H8OSi", "spin": "singlet", "starts_relaxed": {"by the learned potential": 24, "by DFT, until clearly higher": 2}, "in_PBE0-D3(BJ)": {"bonds_to_the_centre": [{"ligand": "H", "count": 3, "distances_Å": {"Si–H": 1.485}, "bond_order": 0.92, "relaxed_force_constant_N_per_m": 282, "ligand's_intrinsic_charge_e": -0.15}, {"ligand": "OPh", "count": 1, "distances_Å": {"Si–O": 1.654}, "bond_order": 0.76, "relaxed_force_constant_N_per_m": 436, "ligand's_intrinsic_charge_e": -0.47}], "angles_degrees": {"H–Si–H": [109, 111], "H–Si–O": [105, 111]}, "centre's_charge_e": {"intrinsic": 0.89, "Bader": 2.86}, "dipole_moment_D": 0.59, "highest_filled_level_eV": -6.73, "orbital_gap_eV": 6.35, "zero_point_energy_kJ_per_mol": 316.4, "entropy_at_298_K_J_per_mol_K": 362, "strongest_harmonic_infrared_bands_[cm⁻¹,km/mol]": [[948, 172], [960, 452], [1310, 288], [1541, 152], [2220, 187]], "atoms_Å": "Si 0.000 0.000 0.000; H -0.620 0.576 1.221; H -0.835 0.272 -1.188; H 0.175 -1.462 0.195; C 2.597 0.147 1.714; C 3.756 0.216 2.474; C 4.869 0.892 2.001; C 4.816 1.503 0.756; C 3.666 1.441 -0.011; C 2.552 0.761 0.467; O 1.449 0.729 -0.323; H 1.732 -0.385 2.094; H 3.782 -0.266 3.444; H 5.771 0.942 2.598; H 5.680 2.034 0.375; H 3.609 1.913 -0.984"}}, {"species": "SiH2", "name": "silylene", "formula": "H2Si", "spin": "singlet", "spins_tried": ["singlet", "triplet"], "starts_relaxed": {"by the learned potential": 14, "by DFT, until clearly higher": 6}, "in_PBE0-D3(BJ)": {"bonds_to_the_centre": [{"ligand": "H", "count": 2, "distances_Å": {"Si–H": 1.525}, "bond_order": 0.98, "relaxed_force_constant_N_per_m": 239, "ligand's_intrinsic_charge_e": -0.12}], "angles_degrees": {"H–Si–H": [91]}, "centre's_charge_e": {"intrinsic": 0.23, "Bader": 1.36}, "dipole_moment_D": 0.16, "highest_filled_level_eV": -6.89, "orbital_gap_eV": 3.77, "zero_point_energy_kJ_per_mol": 30.5, "entropy_at_298_K_J_per_mol_K": 208, "strongest_harmonic_infrared_bands_[cm⁻¹,km/mol]": [[1009, 74], [2042, 479]], "atoms_Å": "Si 0.000 0.000 0.000; H -1.239 -0.856 0.246; H 0.580 -1.053 -0.939"}}, {"species": "phenol", "name": "phenol", "formula": "C6H6O", "smiles": "Oc1ccccc1", "spin": "singlet"}], "run_times": ["search over shapes, conformers and spins, with the learned potential OrbMol-v2, 3 runs (3 to 16 atoms): 11 to 31 s each on 4 vCPUs (AMD EPYC).", "PBE0-D3(BJ) relaxations and vibrations, in the DFT code (16 atoms): 159 s on 8 vCPUs (AMD EPYC).", "single points in four functionals, with PBE0's charges and bond orders, in the DFT code, 2 runs (16 atoms): 64 to 96 s each on 8 vCPUs (AMD EPYC).", "PBE0-D3(BJ) relaxations and vibrations, in the DFT code, 2 runs (3 to 13 atoms): 23 to 95 s each on 4 vCPUs (AMD EPYC, Intel Xeon).", "single points in four functionals, with PBE0's charges and bond orders, in the DFT code, 2 runs (3 to 13 atoms): 11 to 105 s each on 4 vCPUs (AMD EPYC).", "CCSD(T) in a triple-zeta basis, and MP2 in a quadruple-zeta one, in the DFT code, 3 runs (13 to 16 atoms): 73 to 208 s each on 16 vCPUs (AMD EPYC).", "CCSD(T) in a triple-zeta basis, and MP2 in a quadruple-zeta one, in the DFT code (3 atoms): 5 s on 4 vCPUs (AMD EPYC).", "search for the saddle point, with the learned potential OrbMol-v2 (16 atoms): 247 s on 4 vCPUs (AMD EPYC).", "PBE0-D3(BJ) saddle search and vibrations, in the DFT code (16 atoms): 89 s on 8 vCPUs (AMD EPYC)."]}